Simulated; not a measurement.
{"formula": "La3Pt7Ag2", "space_group": "R-3m", "property": "optical response and colour of a metal", "method": {"name": "r²SCAN", "program": "dft", "known_error": "In our tests on 21 metals, its reflectance near 633 nm missed the measured one by 4 percentage points in the median, but by 19 to 28 in copper, TiN and AuAl₂, and in an earlier test by 38 in VN."}, "notes": ["The spectrum is that of independent particles, without local fields or spin–orbit coupling. The free electrons' damping isn't calculated, but taken as 0.1 eV. The transitions between bands are smeared by 0.1 eV, and their lifetimes, which would smooth peaks and dips, are left out.", "A reflectance is a flat surface's at normal incidence, and the colour is that of its mirror reflection in daylight. They and ε are means over polarisations. The film is free-standing and has that mean ε, and the sunlight is AM1.5G. The sphere is far smaller than the wavelength, and a value for a range is a mean over photon energy.", "r²SCAN misplaces the f levels of La, so the transitions from or to them are unreliable.", "The lowest plasmon is taken as the first energy at which ε₁ rises through zero with an ε₂ under 2, or under 5 if that zero is sharp. The strongest peak of energy loss can lie far higher. Over 8 eV ε₁ often grazes zero, so the plasmon can be many eV wide, and another zero could have counted. Its energy hasn't been tested against measurement."], "structure": {"cell": {"a": 5.524, "c": 26.874}, "sites": [["La", "3a", 0, 0, 0], ["La", "6c", 0, 0, 0.139], ["Pt", "3b", 0, 0, 0.5], ["Pt", "18h", 0.165, 0.835, 0.2484], ["Ag", "6c", 0, 0, 0.3335]], "relaxed_in": "r²SCAN", "starting_structure": "a guess, made by putting other elements into a known structure and scaling its cell"}, "values": {"unscreened_plasma_energy_of_free_electrons_eV": 2.81, "least_unscreened_plasma_energy_over_polarisations_eV": 2.66, "polarisation_of_plasmon_and_onset": "along c", "lowest_plasmon_eV": 9.35, "interband_onset_eV": null, "reflectance_percent": {"450 nm": 53, "550 nm": 57, "633 nm": 59, "650 nm": 58}, "permittivity_at_633_nm": {"ε1": -1.1, "ε2": 25}, "interband_ε2": {"0.5 eV": 77, "0.75 eV": 55, "1 eV": 42, "1.25 eV": 29, "1.5 eV": 28, "2 eV": 25, "3 eV": 14, "5 eV": 8.3}, "plasmonic_quality_−ε1/ε2_at_633_nm": 0.05, "colour_CIELAB": {"L*": 80, "a*": 0, "b*": 4, "C*": 4}, "sunlight_absorbed_by_an_opaque_piece_percent": 41, "daylight_through_a_10_nm_film_percent": 21, "width_of_hyperbolic_range_eV": 0.0, "absorption_of_a_small_sphere_in_water_um2_per_um3": {"400 to 700 nm": 15, "700 to 1350 nm": 4.5}, "mean_interband_ε2_from_800_to_2500_nm": 44}, "ground_state": {"method": "r²SCAN", "program": "dft", "energy_above_hull_meV_per_atom": 60, "magnetic_order": "none"}, "notes_on_the_results": {"notes": ["The free electrons' plasma energy is 2.81 eV (2.7 across c and 3.1 along c). The plasmon is given for light polarised along c, where the crystal conducts best. That polarisation's ε₁ first rises through zero at 0.55 eV, but with an ε₂ of 68 that is too damped to count as a plasmon. The lowest zero that is sharp, or has little loss, is the plasmon at 9.35 eV.", "For light polarised along c, the ε₂ of the transitions between bands is already over 1 at 0.3 eV, the lowest energy that is looked at, so no onset is given. A clear window, in which it stays under 1 just above the plasmon, is looked for only where the plasmon lies under 5 eV.", "At 633 nm, by axis, ε is 2.4 + 25i across c and −8.3 + 26i along c. Depending on the polarisation, it reflects 56% across c and 64% along c, a contrast of 8 points.", "The absorption of a small sphere of it in water has no strong, clear peak between 0.5 and 5 eV, but rises to 59 μm² per μm³ by 5 eV. The sphere's plasmon needs ε₁ near −3.5 and a small ε₂.", "From 1.18 eV to 2.12 eV, ε₁ is negative for one polarisation and positive for another, and that is the widest of several such stretches. But to count as hyperbolic it has to be larger in size than ε₂ in both, and no such range is 0.05 eV wide. Within that stretch it comes nearest at 1.64 eV, where ε is 7.1 + 26i across c and −8.7 + 32i along c."]}, "run_times": {"this_property": ["r²SCAN single point with independent-particle optics (12 atoms, 256 k-points, 239 bands, k·p interpolation between the k-points): 3.2 min on 4 vCPUs (AMD EPYC)."]}}